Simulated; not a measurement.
{"formula": "LaRu2IrB2", "space_group": "Cmmm", "property": "electric field gradients and quadrupole couplings", "method": {"name": "r²SCAN", "program": "dft", "known_error": "These runs use's own PAW data, which differ from the ground state's."}, "notes": ["The gradients are for atoms at rest. Vzz is the tensor's principal value of largest size. A coupling is the size of eQVzz/h, for the isotope's tabulated quadrupole moment Q (Stone, IAEA, INDC(NDS)-0833, 2021).", "Spin–orbit coupling is left out, which can move the gradients at and beside Ir. In our tests it moved some heavy elements' by next to nothing, and Bi's in Bi₂Se₃ by over half."], "caution": "Some of these results are doubtful; see the notes after them.", "structure": {"cell": {"a": 5.654, "b": 9.637, "c": 2.999}, "sites": [["La", "2a", 0, 0, 0], ["Ir", "2c", 0.5, 0, 0.5], ["Ru", "4f", 0.25, 0.25, 0.5], ["B", "4i", 0, 0.3294, 0]], "relaxed_in": "r²SCAN", "starting_structure": "a guess, made by putting other elements into a structure that a learned potential had relaxed, and scaling its cell"}, "values": {"sites": {"La": {"Vzz_1e21_V_per_m2": 38.4, "asymmetry": 0.05, "isotope": "139La", "quadrupole_coupling_size_MHz": 191, "highest_NQR_line_MHz": 41.0}, "Ir": {"Vzz_1e21_V_per_m2": -20.1, "asymmetry": 0.01, "Vzz_axis": "along b", "isotope": "191Ir", "quadrupole_coupling_size_MHz": 396, "highest_NQR_line_MHz": 198}, "Ru": {"Vzz_1e21_V_per_m2": 6.65, "asymmetry": 0.39, "isotope": "101Ru", "quadrupole_coupling_size_MHz": 74.0, "highest_NQR_line_MHz": 21.6}, "B": {"Vzz_1e21_V_per_m2": 0.13, "asymmetry": 0.86, "isotope": "11B", "quadrupole_coupling_size_MHz": 0.131, "highest_NQR_line_MHz": 0.073}}}, "ground_state": {"method": "r²SCAN", "program": "dft", "energy_above_hull_meV_per_atom": 41, "magnetic_order": "none"}, "notes_on_the_results": {"notes": ["By Löwdin's projections in the DFT code, Ir's d orbitals hold 7.83 electrons, and dxy + dx²−y² − (dxz + dyz)/2 − dz² is +0.25, with z along the axis of Vzz. These counts move charge from anions to cations, so they compare only between sites with like neighbours, and to about 0.03 electron. A positive imbalance makes Vzz more positive, but uneven p orbitals, which aren't counted, often outweigh it.", "The gradient at Ir is less sure than the known error says.", "At La, Ru and B, a coarser mesh of k-points may change the gradient by up to a quarter, or by 0.04 × 10²¹ V/m² where it is small.", "Where the asymmetry is near 1, Vzz's sign and axis say little."]}, "run_times": {"this_property": ["r²SCAN single point with electric field gradients (6 atoms, 4,560 k-points): 76 s on 4 vCPUs (Intel Xeon).", "r²SCAN single point with electric field gradients on a coarser k-mesh as a check (6 atoms, 2,304 k-points): 47 s on 4 vCPUs (Intel Xeon).", "r²SCAN single point (6 atoms, 1,092 k-points): 18 s on 4 vCPUs (AMD EPYC).", "Together these used 9.4 vCPU-minutes."]}}